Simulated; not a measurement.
{"formula": "YSc14Zr", "space_group": "P4/mmm", "property": "relaxed structure and formation energy", "method": {"name": "r²SCAN", "program": "dft", "known_error": "On alloys and other crystals with few anions or none in our tests, it missed measured formation enthalpies by 0.05 eV per atom and volumes by 1.5% on average. Its competing phases and elements may have used any of our builds. Put on one zero, their energies agreed within 0.13 meV per atom in nine of ten, but about one magnetic run in fifty ended in another state."}, "notes": ["A learned potential took the relaxation's first steps, and DFT finished it. No distortion of lower symmetry was looked for, except any that an order of spins or orbitals brings, so the crystal may be unstable against one.", "The hull is built from a list of measured and predicted phases of these elements, in the same method. Most of those were relaxed by a learned potential and then loosely by DFT, which in a few left the potential's cell as it was.", "In our tests the cohesive energies of 22 transition metals missed by 0.4 eV per atom on average, and a compound carries its elements' errors in proportion.", "The states at the Fermi level are averaged over about 0.1 eV.", "A label such as Sc1 counts that element's sites, in the structure's order.", "The formation energy is relative to hcp Y (ferromagnetic in r²SCAN, unlike the real metal; the moments lower that metal by about 40 meV per Y atom), hcp Sc (ferromagnetic in r²SCAN, unlike the real metal; the moments lower that metal by about 40 meV per Sc atom) and ω-Zr (lower in r²SCAN than its usual form).", "Our list of phases has no other structure of this formula, so none was compared.", "r²SCAN can give a metal moments that are too large, or that the real one lacks, and can choose the wrong order."], "structure": {"cell": {"a": 6.808, "c": 8.758}, "sites": [["Y", "1a", 0, 0, 0], ["Sc", "1b", 0, 0, 0.5], ["Sc", "1d", 0.5, 0.5, 0.5], ["Sc", "2e", 0, 0.5, 0.5], ["Sc", "2f", 0, 0.5, 0], ["Sc", "8r", 0.2557, 0.2557, 0.249], ["Zr", "1c", 0.5, 0.5, 0]], "relaxed_in": "r²SCAN", "before_relaxation": {"source": "a calculated one from the Alexandria database", "space_group": "P4/mmm", "cell": {"a": 6.568, "c": 9.162}, "sites": [["Y", "1a", 0, 0, 0], ["Sc", "1b", 0, 0, 0.5], ["Sc", "1d", 0.5, 0.5, 0.5], ["Sc", "2e", 0, 0.5, 0.5], ["Sc", "2f", 0, 0.5, 0], ["Sc", "8r", 0.2558, 0.2558, 0.2494], ["Zr", "1c", 0.5, 0.5, 0]]}}, "values": {"formation_energy_eV_per_atom": 0.077, "energy_above_hull_meV_per_atom": 78, "cohesive_energy_eV_per_atom": 4.06, "band_gap_eV": 0.0, "states_at_fermi_level_per_eV_per_atom": 1.02, "unenhanced_sommerfeld_coefficient_mJ_per_K2_per_mol_of_atoms": 2.4, "density_g_per_cm3": 3.31, "volume_Å3_per_atom": 25.37, "magnetic_order": "antiferromagnetic", "kind_of_order_is_decided_in_this_method": true, "net_moment_μB_per_formula_unit": 0.0, "dimensions_of_bonding": 3, "is_polar": false, "nearest_neighbours_Å": {"Sc–Zr": 3.21, "Sc–Sc": 3.22, "Y–Sc": 3.29}, "neighbours": {"Y": "12 Sc (8 at 3.29 and 4 at 3.40 Å) [cuboctahedron]", "Sc1": "12 Sc (8 at 3.30 and 4 at 3.40 Å) [cuboctahedron]", "Sc2": "12 Sc (8 at 3.22 and 4 at 3.40 Å) [cuboctahedron]", "Sc3": "12 Sc (8 at 3.26 and 4 at 3.40 Å) [cuboctahedron]", "Sc4": "8 Sc at 3.25 Å, 2 Y at 3.40 Å and 2 Zr at 3.40 Å [cuboctahedron]", "Sc5": "1 Zr at 3.21 Å, 10 Sc at 3.22 to 3.48 Å and 1 Y at 3.29 Å [cuboctahedron]", "Zr": "12 Sc (8 at 3.21 and 4 at 3.40 Å) [cuboctahedron]"}, "lowest_mixture_of_other_formulas": [{"formula": "Sc", "share_of_atoms": 0.867}, {"formula": "ScZr8", "space_group": "P6/mmm", "share_of_atoms": 0.07, "formation_energy_eV_per_atom": -0.02, "structure_is_by_analogy": true}, {"formula": "Y", "share_of_atoms": 0.062}], "energy_above_that_mixture_meV_per_atom": 78}, "run_times": {"relaxation_and_ground_state": ["The learned potential PET-MAD, first guess at the structure, which DFT may not use (16 atoms): 10 s on 4 vCPUs (Intel Xeon).", "r²SCAN single point, 18 runs (16 atoms): from 17 s (96 k-points, light settings) to 2.3 min (96 k-points, spin-polarised, light settings) on 4 vCPUs (AMD EPYC), summing to 18 min.", "r²SCAN single point, 41 runs (spin-polarised): from 20 s (16 atoms, 96 k-points, light settings) to 3.0 min (32 atoms, 4×4×4 k-mesh, light settings) on 16 vCPUs, summing to 32 min.", "r²SCAN relaxation, 2 runs (spin-polarised): 40 s (16 atoms, 96 k-points, 6 steps) and 1.9 min (32 atoms, 64 k-points, 5 steps) on 16 vCPUs (AMD EPYC).", "r²SCAN single point with band energies (32 atoms, 256 k-points, bands at 40 k-points, spin-polarised): 2.7 min on 16 vCPUs (Intel Xeon).", "Together these used 11 vCPU-hours."]}}